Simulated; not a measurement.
{"formula": "Na3BiMg2O6", "space_group": "C2/m", "property": "orbital make-up of the electronic states", "method": {"name": "r²SCAN, with Löwdin's projections of the states", "program": "our DFT code", "known_error": "In our tests on 61 crystals, our DFT code and VASP agreed within 0.05 eV on a centre and 1 point on a share nine times in ten, but another choice of orbitals often changes a share by 10 to 60% of itself, and typically moves a centre by 0.1 eV, or by 0.3 for an early metal's d and 0.7 for a metal's p."}, "notes": ["Our DFT code projects the states on free atoms' orbitals, made orthogonal by Löwdin's method, and our own script averages over energy, so counts and shares are approximate.", "A shell's centre is the mean energy of the middle 80% of its filled states, over all its element's atoms, and its marks are the means around their 10% and 90% points. Its count includes its share of the bonds, so a formally empty shell has one too.", "What a shell has below the lowest energy that is counted, as in the 2s bands of N, O and F, is left out, so its count can be short.", "Energies are from the valence-band top, and states are counted down to −12 eV, or −17 for Bi 6s. A shell may have gaps between its marks, so its centre is a mean and needn't be a level. Weight in a distant band can pull a mark far out, and the centre too.", "The shares of the highest filled and the lowest empty state are means over any states that are degenerate with them. Those within 0.3 eV can differ, since a flatter band nearby can outweigh that state.", "The rest of the states lies in shells that aren't named, such as most elements' outer s, or in no orbital, as between the atoms. At the lowest empty state it is so large that the named shells are a poor description. Most metals' empty p shells aren't projected on, so their neighbours' counts and shares take in part of that weight.", "These states are calculated without spin–orbit coupling, which would split Bi 6p.", "The remaining notes are on the crystal's structure and ground state.", "The gap in r²SCAN is typically 20 to 30% too narrow, by our tests."], "values": {"filled_shells": {"Bi 6s": {"electrons_per_atom": 1.0, "centre_eV": -7.97, "lower_mark_eV": -8.0, "upper_mark_eV": -7.9}, "Bi 6p": {"electrons_per_atom": 1.2, "centre_eV": -3.35, "lower_mark_eV": -3.6, "upper_mark_eV": -2.5}, "O 2p": {"electrons_per_atom": 5.2, "centre_eV": -1.29, "lower_mark_eV": -3.3, "upper_mark_eV": -0.2}}, "shares_within_0.3_eV_of_the_valence_band_top_percent": {"O 2p": 98, "the rest": 2}, "shares_within_0.3_eV_of_the_conduction_band_bottom_percent": {"O 2p": 46, "Bi 6s": 18, "the rest": 36}, "shares_of_the_highest_filled_state_percent": {"O 2p": 98, "the rest": 2}, "shares_of_the_lowest_empty_state_percent": {"O 2p": 41, "Bi 6s": 16, "the rest": 43}}, "structure": {"cell": {"a": 5.426, "b": 9.402, "c": 5.7, "beta": 108.42}, "sites": [["Na", "2a", 0, 0, 0], ["Na", "4g", 0, 0.3278, 0], ["Bi", "2d", 0, 0.5, 0.5], ["Mg", "4h", 0, 0.1664, 0.5], ["O", "4i", 0.2395, 0, 0.7088], ["O", "8j", 0.2346, 0.3348, 0.7085]], "relaxed_in": "r²SCAN", "starting_structure": "a calculated one from the Materials Cloud three-dimensional crystals database, as copied in the data set Massive Atomic Diversity"}, "ground_state": {"method": "r²SCAN", "program": "our DFT code", "energy_above_hull_meV_per_atom": 0, "magnetic_order": "none"}, "run_times": {"this_property": ["Our DFT code, r²SCAN single point with density of states (12 atoms, 180 k-points, 1,440-point k-mesh for the density of states): 33 s on 16 vCPUs (Intel Xeon)."]}}